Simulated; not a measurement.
{"formula": "K2NaFeO3", "space_group": "Cmme", "property": "magnetocrystalline anisotropy and orbital moments", "method": {"name": "r²SCAN with spin–orbit coupling, in the projected form, by second variation", "program": "dft", "known_error": "On insulators with first-row d³ or high-spin d⁵ ions in our tests, it missed the measured anisotropy by up to 0.35 meV per magnetic atom. On eight of those in the DFT code, second variation missed by up to 0.13 meV, which was half of that crystal's measured value, and gave the wrong sign for one with a tiny anisotropy. r²SCAN has no unique form for spins that can tilt. On 60 random magnets with small cells, in the DFT code but with older PAW data and coarser k-meshes, the spin–orbit part in its multicollinear form, which we trust less, differed from the projected form's by a median of 21%, and had the other sign for 6. In the projected form, second variation came within 10% of self-consistent runs for 56 of the 58 of those that had both."}, "notes": ["In the calculated order, spins are opposed in all of the Fe–Fe pairs at 3.81 Å and in none at 5.43 Å. The real crystal's pattern can be another.", "The anisotropy is for 0 K, and includes the dipolar energy. We haven't tested the orbital moments against measurements.", "An element's sites are numbered as they come in the structure.", "The remaining notes are on the crystal's structure and ground state.", "In our tests on oxides, the gap in r²SCAN with a U missed measured ones by 0.5 eV on average, and was about as often too wide as too narrow.", "r²SCAN+U can choose the wrong magnetic order, or give one to a crystal that really has none."], "caution": "Some of these results are doubtful; see the notes after them.", "structure": {"cell": {"a": 6.209, "b": 10.982, "c": 6.671}, "sites": [["K", "4a", 0.25, 0, 0], ["K", "4g", 0, 0.25, 0.3433], ["Na", "4b", 0.25, 0, 0.5], ["Fe", "4g", 0, 0.25, 0.8342], ["O", "4e", 0.25, 0.25, 0], ["O", "8m", 0, 0.1063, 0.6862]], "relaxed_in": "r²SCAN+U (U = 2.5 eV on Fe)", "starting_structure": "a calculated one from the Materials Project"}, "values": {"anisotropy_constant_MJ_per_m3": 0.0056, "anisotropy_energy_meV_per_magnetic_atom": 0.004, "easy_axis": "c", "hard_axis": "b", "direction_is_clear_of_the_known_error": false, "orbital_moments_μB": {"spins along c": {"Fe": 0.016, "O2": 0.002}, "spins along a": {"Fe": 0.016, "O2": 0.003}}}, "ground_state": {"method": "r²SCAN+U", "program": "dft", "energy_above_hull_meV_per_atom": 0, "magnetic_order": "antiferromagnetic"}, "notes_on_the_results": {"notes": ["Spin–orbit coupling is added to the collinear state by second variation. In r²SCAN the spin moments within atomic spheres are Fe ±3.52, O2 ±0.22 μB. This calculation leaves out the U, so its moments and gap differ from the ground state's. Without spin–orbit coupling, and on a rough k-mesh, the gap is about 2.7 eV.", "The easiest direction comes out as c. Spins along a cost 0.0040 meV per magnetic atom more, and along b, the hardest, 0.0132. The barrier between the first two is K = 0.0056 MJ/m³. K is less than semilocal functionals usually miss by in an insulator, so which direction is easier isn't settled.", "In meV per magnetic atom, the energy along a less that along c is made of −0.0168 from spin–orbit coupling in second variation and +0.0208 from the dipolar fields between the atoms (without a sample's shape). Half the change in each element's spin–orbit energy is K −0.0013, Na −0.0001, Fe −0.0103, O −0.0050. That splits what two elements cause together equally between them, and would add up to the first part if second order were exact.", "Orbital moments are means over a site's atoms, projected on orthogonalised (Löwdin) atomic orbitals, in second variation, and positive where parallel to the atom's spin.", "The dipolar part is summed over the spin density of the run without spin–orbit coupling. It leaves out each atom's field on itself, taking an atom to be all the points that lie nearest to it. With touching spheres as the atoms, it would be +0.0218 meV per magnetic atom, in place of +0.0208.", "In its projected form, r²SCAN sees the spin density only along the direction that is being tested, so a tilt of the spins away from that direction has no exchange field.", "The finest k-mesh has 256 points, with a smearing of 0.05 eV. The directions are compared by their free energies at that smearing. The PAW data and the cutoff, of 594 eV, are the defaults of the DFT code."]}, "run_times": {"this_property": ["r²SCAN single point (28 atoms, 32 k-points, spin-polarised): 29 s on 8 vCPUs (Intel Xeon).", "NumPy and SciPy, dipolar sum over the spin density: 24 s on 8 vCPUs (Intel Xeon).", "r²SCAN single point with force-theorem magnetic anisotropy, continued from the converged state, 2 runs (28 atoms, 32 k-points, spin-polarised): 2.1 min and 5.9 min (256-point k-mesh for the non-self-consistent bands) on 8 vCPUs (Intel Xeon).", "Together these used 72 vCPU-minutes."]}}